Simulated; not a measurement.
{"formula": "AgNb2O6", "space_group": "P2_1/c", "property": "band gap", "method": {"name": "HSE06, without phonons or spin–orbit coupling", "program": "dft", "known_error": "We have no test on such magnets, and in our tests on 44 magnetic insulators of 3d metals HSE06 missed the measured gap by 0.7 eV on average."}, "notes": ["Whether the gap is direct is judged in the zone of the magnetic cell, which is twice as large as the crystal's primitive cell and folds its bands.", "The remaining notes are on the crystal's structure and ground state.", "r²SCAN can choose the wrong magnetic order, or give one to a crystal that really has none."], "structure": {"cell": {"a": 4.847, "b": 4.867, "c": 10.472, "beta": 115.19}, "sites": [["Ag", "2a", 0, 0, 0], ["Nb", "4e", 0.3241, -0.0117, 0.33], ["O", "4e", 0.028, 0.1841, 0.8182], ["O", "4e", 0.3171, 0.6793, 0.9968], ["O", "4e", 0.4125, 0.2545, 0.7004]], "relaxed_in": "r²SCAN", "starting_structure": "a calculated one from the Open Quantum Materials Database"}, "values": {"band_gap_eV": 1.92, "gap_type": "indirect, but nearly direct", "least_direct_gap_eV": 1.94, "sizes_of_the_largest_moments_within_atomic_spheres_μB": {"Ag": 0.51}}, "ground_state": {"method": "r²SCAN", "program": "dft", "energy_above_hull_meV_per_atom": 53, "band_gap_eV": 0.64, "magnetic_order": "antiferromagnetic"}, "run_times": {"this_property": ["HSE06 single point with band energies (36 atoms, 30 k-points, bands at 5 k-points, spin-polarised): 13 min on 32 vCPUs (AMD EPYC)."]}}